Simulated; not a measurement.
{"material": "amorphous Si₀.₆Ti₀.₄O₁.₇₁N₀.₁₉ on 4H-SiC", "family": "amorphous insulators on GaN and silicon carbide", "design": {"channel": "4H-SiC", "host": "Si", "guest": "Ti", "share": 0.4, "nitrogen": 0.1}, "what": "one periodic stack of amorphous Si₀.₆Ti₀.₄O₁.₇₁N₀.₁₉ and 4H-SiC(0001), with two interfaces", "formula": "Ti14C120H24N8O70Si141", "method": "Quenched from the melt with the learned potential PET-MAD, and partly relaxed in r²SCAN with the channel's inner planes held. The barriers use this stack's line-up, HSE06 edges for the channel, and dielectric-dependent PBE0 edges for the vibrating glass. The channel is two mirrored halves, whose backs are capped with hydrogen and face each other across a gap.", "check_against_measurements": {"summary": "Barriers for holes were compared with 18 photoemission values from three groups, mostly of simple oxides on GaN. A change of insulator within one group's values was 0.63 eV off, against 1.03 eV for predicting no change, but among the metal oxides alone it was hardly better than predicting no change. Barriers for electrons failed the same check (1.6 eV off, no better than no change), and oxynitrides, the interface's own dipole and the other properties are unchecked.", "properties": {"barrier for holes": {"bar": "missed, with an error in a change of 0.63 eV, where 0.5 was allowed and predicting no change gives 1.03", "least_change_taken_as_resolved": "0.65 eV"}}, "failed": {"barrier for electrons": "an error in a change of 1.63 eV, against a bar of 0.50 and 1.60 for predicting no change"}}, "known_limit": "Against 12 measured cases on GaN and SiC, ten of this method's conduction edges were within about 0.8 eV, as often high as low. MgO's was about 3 eV too low, and that of an oxide of Al and Ti 1.5 eV too high. So a change in the barrier for electrons between insulators was no better than predicting none.", "caveats": ["By our own rule, a cell is partly crystallised if its cations' strongest Bragg peak is over half a perfect crystal's. Glassy ones have 0.15 to 0.4 of it, and some lie between.", "The hybrid's gaps of these glasses can miss those of real films by about 2 eV either way. Silica's is 9.9 eV against a measured 8.9 (Afanas'ev and Stesmans, 2000), and MgO's barriers on GaN are 2.3 eV for holes and 0.1 for electrons, against a measured 1.2 and 2.8 (Supardan and colleagues, 2019)."], "against_photoemission": "This very pair wasn't compared. In the check's SiO₂ on 4H-SiC, the insulator's conduction edge over the channel's valence edge is 0.13 eV above one group's measured value, and the barrier for holes is 0.88 eV above one group's measured value. Nitrogen moves the valence edge, and this design may miss by another amount.", "quench_ps": 13.8, "partly_crystallised": false, "strongest_bragg_peak_of_the_cations": 0.186, "barriers_ev": {"electrons": 0.627, "holes": 2.245}, "r2scan_gap_at_one_k_point_ev": 2.156, "largest_force_left_ev_angstrom": 0.042, "structure_from_learned_potential": {"lattice_angstrom": [[9.228, 5.328, 0.0], [-9.228, 5.328, 0.0], [0.0, 0.0, 44.817]], "sites_fractional": [["Si", 0.9967, 0.5021, 0.6115], ["Si", 0.1684, 0.8382, 0.6117], ["Si", 0.9935, 0.9954, 0.6133], ["Si", 0.15, 0.3306, 0.615], ["Si", 0.3308, 0.6677, 0.6112], ["Si", 0.3364, 0.1735, 0.612], ["Si", 0.4983, 0.4996, 0.611], ["Si", 0.6625, 0.8358, 0.6092], ["Si", 0.4978, 0.0021, 0.6098], ["Si", 0.6637, 0.334, 0.6102], ["Si", 0.8304, 0.6702, 0.6122], ["Si", 0.8277, 0.166, 0.6095], ["C", 0.1645, 0.6688, 0.5979], ["C", 0.3325, 0.0044, 0.5975], ["C", 0.1616, 0.1672, 0.6009], ["C", 0.326, 0.496, 0.5996], ["C", 0.4951, 0.8334, 0.5961], ["C", 0.499, 0.336, 0.5959], ["C", 0.6637, 0.6684, 0.5975], ["C", 0.8329, 0.0009, 0.5967], ["C", 0.6637, 0.1678, 0.596], ["C", 0.8314, 0.5038, 0.5981], ["C", 0.999, 0.8341, 0.5979], ["C", 0.9935, 0.3343, 0.5971], ["Si", 0.1662, 0.6672, 0.5555], ["Si", 0.3332, 0.001, 0.5553], ["Si", 0.1655, 0.167, 0.5566], ["Si", 0.3313, 0.4983, 0.5562], ["Si", 0.4989, 0.8331, 0.5547], ["Si", 0.4997, 0.3336, 0.5548], ["Si", 0.6663, 0.6667, 0.5552], ["Si", 0.8339, 0.0002, 0.5549], ["Si", 0.6661, 0.1669, 0.5546], ["Si", 0.8332, 0.501, 0.5555], ["Si", 0.9999, 0.8335, 0.5556], ["Si", 0.9993, 0.3335, 0.5552], ["C", 0.1667, 0.5, 0.5414], ["C", 0.3333, 0.8333, 0.5414], ["C", 0.1667, 1.0, 0.5414], ["C", 0.3333, 0.3333, 0.5414], ["C", 0.5, 0.6667, 0.5414], ["C", 0.5, 0.1667, 0.5414], ["C", 0.6667, 0.5, 0.5414], ["C", 0.8333, 0.8333, 0.5414], ["C", 0.6667, 1.0, 0.5414], ["C", 0.8333, 0.3333, 0.5414], ["C", 0.0, 0.6667, 0.5414], ["C", 0.0, 0.1667, 0.5414], ["Si", 0.1667, 0.5, 0.4991], ["Si", 0.3333, 0.8333, 0.4991], ["Si", 0.1667, 1.0, 0.4991], ["Si", 0.3333, 0.3333, 0.4991], ["Si", 0.5, 0.6667, 0.4991], ["Si", 0.5, 0.1667, 0.4991], ["Si", 0.6667, 0.5, 0.4991], ["Si", 0.8333, 0.8333, 0.4991], ["Si", 0.6667, 1.0, 0.4991], ["Si", 0.8333, 0.3333, 0.4991], ["Si", 0.0, 0.6667, 0.4991], ["Si", 0.0, 0.1667, 0.4991], ["C", 0.1667, 0.6667, 0.485], ["C", 0.3333, 0.0, 0.485], ["C", 0.1667, 0.1667, 0.485], ["C", 0.3333, 0.5, 0.485], ["C", 0.5, 0.8333, 0.485], ["C", 0.5, 0.3333, 0.485], ["C", 0.6667, 0.6667, 0.485], ["C", 0.8333, 0.0, 0.485], ["C", 0.6667, 0.1667, 0.485], ["C", 0.8333, 0.5, 0.485], ["C", 0.0, 0.8333, 0.485], ["C", 0.0, 0.3333, 0.485], ["Si", 0.1667, 0.6667, 0.4429], ["Si", 0.3333, 0.0, 0.4429], ["Si", 0.1667, 0.1667, 0.4429], ["Si", 0.3333, 0.5, 0.4429], ["Si", 0.5, 0.8333, 0.4429], ["Si", 0.5, 0.3333, 0.4429], ["Si", 0.6667, 0.6667, 0.4429], ["Si", 0.8333, 0.0, 0.4429], ["Si", 0.6667, 0.1667, 0.4429], ["Si", 0.8333, 0.5, 0.4429], ["Si", 0.0, 0.8333, 0.4429], ["Si", 0.0, 0.3333, 0.4429], ["C", 1.0, 0.5, 0.429], ["C", 0.1667, 0.8333, 0.429], ["C", 0.0, 0.0, 0.429], ["C", 0.1667, 0.3333, 0.429], ["C", 0.3333, 0.6667, 0.429], ["C", 0.3333, 0.1667, 0.429], ["C", 0.5, 0.5, 0.429], ["C", 0.6667, 0.8333, 0.429], ["C", 0.5, 1.0, 0.429], ["C", 0.6667, 0.3333, 0.429], ["C", 0.8333, 0.6667, 0.429], ["C", 0.8333, 0.1667, 0.429], ["Si", 1.0, 0.5, 0.3867], ["Si", 0.1667, 0.8333, 0.3867], ["Si", 0.0, 0.0, 0.3867], ["Si", 0.1667, 0.3333, 0.3867], ["Si", 0.3333, 0.6667, 0.3867], ["Si", 0.3333, 0.1667, 0.3867], ["Si", 0.5, 0.5, 0.3867], ["Si", 0.6667, 0.8333, 0.3867], ["Si", 0.5, 1.0, 0.3867], ["Si", 0.6667, 0.3333, 0.3867], ["Si", 0.8333, 0.6667, 0.3867], ["Si", 0.8333, 0.1667, 0.3867], ["C", 0.1667, 0.6667, 0.3727], ["C", 0.3333, 0.0, 0.3727], ["C", 0.1667, 0.1667, 0.3727], ["C", 0.3333, 0.5, 0.3727], ["C", 0.5, 0.8333, 0.3727], ["C", 0.5, 0.3333, 0.3727], ["C", 0.6667, 0.6667, 0.3727], ["C", 0.8333, 0.0, 0.3727], ["C", 0.6667, 0.1667, 0.3727], ["C", 0.8333, 0.5, 0.3727], ["C", 0.0, 0.8333, 0.3727], ["C", 0.0, 0.3333, 0.3727], ["H", 0.1667, 0.6667, 0.3488], ["H", 0.3333, 0.0, 0.3488], ["H", 0.1667, 0.1667, 0.3488], ["H", 0.3333, 0.5, 0.3488], ["H", 0.5, 0.8333, 0.3488], ["H", 0.5, 0.3333, 0.3488], ["H", 0.6667, 0.6667, 0.3488], ["H", 0.8333, 0.0, 0.3488], ["H", 0.6667, 0.1667, 0.3488], ["H", 0.8333, 0.5, 0.3488], ["H", 0.0, 0.8333, 0.3488], ["H", 0.0, 0.3333, 0.3488], ["Si", 0.0054, 0.5011, 0.999], ["Si", 0.1666, 0.841, 0.9993], ["Si", 0.9982, 0.9978, 0.0011], ["Si", 0.172, 0.3366, 0.9977], ["Si", 0.334, 0.6733, 0.9992], ["Si", 0.3384, 0.1765, 0.0015], ["Si", 0.5038, 0.5061, 0.0016], ["Si", 0.6679, 0.8384, 0.0004], ["Si", 0.4976, 0.0006, 0.0005], ["Si", 0.6681, 0.3401, 0.9981], ["Si", 0.8347, 0.6666, 0.0012], ["Si", 0.8374, 0.1687, 0.9993], ["C", 0.1674, 0.6725, 0.0134], ["C", 0.334, 0.0056, 0.0143], ["C", 0.1664, 0.169, 0.0134], ["C", 0.3341, 0.5047, 0.0131], ["C", 0.5003, 0.8354, 0.0142], ["C", 0.5046, 0.3396, 0.0151], ["C", 0.6699, 0.6725, 0.0146], ["C", 0.8347, 0.0026, 0.0144], ["C", 0.6679, 0.1699, 0.0117], ["C", 0.8374, 0.4999, 0.0135], ["C", 0.0005, 0.8339, 0.0146], ["C", 0.0043, 0.3345, 0.0131], ["Si", 0.1665, 0.6678, 0.0558], ["Si", 0.3333, 0.0007, 0.0563], ["Si", 0.1663, 0.1677, 0.056], ["Si", 0.3329, 0.5008, 0.0558], ["Si", 0.4996, 0.8331, 0.0562], ["Si", 0.5013, 0.3344, 0.0566], ["Si", 0.6672, 0.6679, 0.0565], ["Si", 0.8336, 0.0005, 0.0564], ["Si", 0.6669, 0.1676, 0.0553], ["Si", 0.8342, 0.4995, 0.0558], ["Si", 0.0004, 0.8331, 0.0565], ["Si", 0.0011, 0.3334, 0.0556], ["C", 0.1667, 0.5, 0.0701], ["C", 0.3333, 0.8333, 0.0701], ["C", 0.1667, 1.0, 0.0701], ["C", 0.3333, 0.3333, 0.0701], ["C", 0.5, 0.6667, 0.0701], ["C", 0.5, 0.1667, 0.0701], ["C", 0.6667, 0.5, 0.0701], ["C", 0.8333, 0.8333, 0.0701], ["C", 0.6667, 1.0, 0.0701], ["C", 0.8333, 0.3333, 0.0701], ["C", 0.0, 0.6667, 0.0701], ["C", 0.0, 0.1667, 0.0701], ["Si", 0.1667, 0.5, 0.1124], ["Si", 0.3333, 0.8333, 0.1124], ["Si", 0.1667, 1.0, 0.1124], ["Si", 0.3333, 0.3333, 0.1124], ["Si", 0.5, 0.6667, 0.1124], ["Si", 0.5, 0.1667, 0.1124], ["Si", 0.6667, 0.5, 0.1124], ["Si", 0.8333, 0.8333, 0.1124], ["Si", 0.6667, 1.0, 0.1124], ["Si", 0.8333, 0.3333, 0.1124], ["Si", 0.0, 0.6667, 0.1124], ["Si", 0.0, 0.1667, 0.1124], ["C", 0.1667, 0.6667, 0.1264], ["C", 0.3333, 0.0, 0.1264], ["C", 0.1667, 0.1667, 0.1264], ["C", 0.3333, 0.5, 0.1264], ["C", 0.5, 0.8333, 0.1264], ["C", 0.5, 0.3333, 0.1264], ["C", 0.6667, 0.6667, 0.1264], ["C", 0.8333, 0.0, 0.1264], ["C", 0.6667, 0.1667, 0.1264], ["C", 0.8333, 0.5, 0.1264], ["C", 0.0, 0.8333, 0.1264], ["C", 0.0, 0.3333, 0.1264], ["Si", 0.1667, 0.6667, 0.1686], ["Si", 0.3333, 0.0, 0.1686], ["Si", 0.1667, 0.1667, 0.1686], ["Si", 0.3333, 0.5, 0.1686], ["Si", 0.5, 0.8333, 0.1686], ["Si", 0.5, 0.3333, 0.1686], ["Si", 0.6667, 0.6667, 0.1686], ["Si", 0.8333, 0.0, 0.1686], ["Si", 0.6667, 0.1667, 0.1686], ["Si", 0.8333, 0.5, 0.1686], ["Si", 0.0, 0.8333, 0.1686], ["Si", 0.0, 0.3333, 0.1686], ["C", 1.0, 0.5, 0.1825], ["C", 0.1667, 0.8333, 0.1825], ["C", 0.0, 0.0, 0.1825], ["C", 0.1667, 0.3333, 0.1825], ["C", 0.3333, 0.6667, 0.1825], ["C", 0.3333, 0.1667, 0.1825], ["C", 0.5, 0.5, 0.1825], ["C", 0.6667, 0.8333, 0.1825], ["C", 0.5, 1.0, 0.1825], ["C", 0.6667, 0.3333, 0.1825], ["C", 0.8333, 0.6667, 0.1825], ["C", 0.8333, 0.1667, 0.1825], ["Si", 1.0, 0.5, 0.2247], ["Si", 0.1667, 0.8333, 0.2247], ["Si", 0.0, 0.0, 0.2247], ["Si", 0.1667, 0.3333, 0.2247], ["Si", 0.3333, 0.6667, 0.2247], ["Si", 0.3333, 0.1667, 0.2247], ["Si", 0.5, 0.5, 0.2247], ["Si", 0.6667, 0.8333, 0.2247], ["Si", 0.5, 1.0, 0.2247], ["Si", 0.6667, 0.3333, 0.2247], ["Si", 0.8333, 0.6667, 0.2247], ["Si", 0.8333, 0.1667, 0.2247], ["C", 0.1667, 0.6667, 0.2388], ["C", 0.3333, 0.0, 0.2388], ["C", 0.1667, 0.1667, 0.2388], ["C", 0.3333, 0.5, 0.2388], ["C", 0.5, 0.8333, 0.2388], ["C", 0.5, 0.3333, 0.2388], ["C", 0.6667, 0.6667, 0.2388], ["C", 0.8333, 0.0, 0.2388], ["C", 0.6667, 0.1667, 0.2388], ["C", 0.8333, 0.5, 0.2388], ["C", 0.0, 0.8333, 0.2388], ["C", 0.0, 0.3333, 0.2388], ["H", 0.1667, 0.6667, 0.2627], ["H", 0.3333, 0.0, 0.2627], ["H", 0.1667, 0.1667, 0.2627], ["H", 0.3333, 0.5, 0.2627], ["H", 0.5, 0.8333, 0.2627], ["H", 0.5, 0.3333, 0.2627], ["H", 0.6667, 0.6667, 0.2627], ["H", 0.8333, 0.0, 0.2627], ["H", 0.6667, 0.1667, 0.2627], ["H", 0.8333, 0.5, 0.2627], ["H", 0.0, 0.8333, 0.2627], ["H", 0.0, 0.3333, 0.2627], ["N", 0.8196, 0.8623, 0.7855], ["O", 0.1413, 0.5626, 0.842], ["O", 0.2812, 0.0311, 0.6976], ["O", 0.6405, 0.0471, 0.9148], ["O", 0.6647, 0.3647, 0.9622], ["O", 0.1483, 0.1903, 0.8589], ["Ti", 0.9694, 0.1633, 0.857], ["O", 0.6312, 0.9352, 0.8135], ["O", 0.6571, 0.3323, 0.6464], ["O", 0.8853, 0.6436, 0.7855], ["O", 0.3958, 0.351, 0.9142], ["O", 0.9517, 0.2456, 0.8239], ["Si", 0.4967, 0.0221, 0.898], ["O", 0.2575, 0.7801, 0.6981], ["O", 0.6758, 0.5997, 0.75], ["Si", 0.7587, 0.6813, 0.7798], ["Ti", 0.512, 0.4448, 0.7323], ["O", 0.9239, 0.4119, 0.7864], ["Si", 0.1787, 0.5089, 0.9465], ["Si", 0.7915, 0.3868, 0.7184], ["O", 0.5177, 0.0032, 0.6463], ["O", 0.1581, 0.4841, 0.6952], ["O", 0.6963, 0.6879, 0.9204], ["Ti", 0.6655, 0.5281, 0.9433], ["O", 0.6341, 0.8573, 0.7427], ["Si", 0.6448, 0.8327, 0.7078], ["O", 0.3326, 0.6698, 0.6475], ["Ti", 0.7178, 0.965, 0.775], ["Ti", 0.5185, 0.3502, 0.668], ["N", 0.4503, 0.3057, 0.8533], ["N", 0.1786, 0.863, 0.9597], ["O", 0.3659, 0.1971, 0.6477], ["O", 0.8561, 0.9669, 0.8475], ["Si", 0.9711, 0.2893, 0.7886], ["O", 0.8441, 0.1574, 0.9627], ["Si", 0.6612, 0.0034, 0.6588], ["O", 0.03, 0.4896, 0.9628], ["O", 0.9728, 0.969, 0.6499], ["Ti", 0.0185, 0.0385, 0.7691], ["N", 0.1505, 0.6924, 0.784], ["O", 0.1391, 0.3719, 0.7782], ["O", 0.1567, 0.9606, 0.7621], ["Si", 0.5504, 0.2054, 0.764], ["O", 0.9915, 0.9744, 0.9648], ["Si", 0.2745, 0.2597, 0.9401], ["O", 0.0188, 0.815, 0.692], ["Ti", 0.266, 0.1893, 0.8289], ["O", 0.9562, 0.2954, 0.8817], ["Ti", 0.2657, 0.9196, 0.7856], ["O", 0.3496, 0.8192, 0.8234], ["Si", 0.5051, 0.8783, 0.8397], ["O", 0.5984, 0.2935, 0.7957], ["O", 0.382, 0.3354, 0.6997], ["O", 0.6646, 0.4171, 0.7033], ["Ti", 0.3169, 0.6546, 0.6874], ["O", 0.8248, 0.6532, 0.965], ["O", 0.5146, 0.4943, 0.6474], ["Si", 0.0227, 0.3971, 0.6725], ["O", 0.3885, 0.4915, 0.7516], ["O", 0.5181, 0.5154, 0.9652], ["Si", 0.8346, 0.8077, 0.9028], ["O", 0.6564, 0.4467, 0.8974], ["O", 0.4758, 0.1606, 0.9009], ["O", 0.3704, 0.365, 0.8037], ["O", 0.7842, 0.8233, 0.6961], ["O", 0.8445, 0.9647, 0.9055], ["Si", 0.8975, 0.824, 0.6719], ["Si", 0.3253, 0.8426, 0.9478], ["O", 0.8779, 0.3381, 0.6942], ["O", 0.4699, 0.9738, 0.9644], ["O", 0.9889, 0.8316, 0.9147], ["O", 0.3559, 0.8797, 0.9124], ["O", 0.6496, 0.6188, 0.8099], ["O", 0.6706, 0.8597, 0.9639], ["O", 0.1722, 0.5289, 0.9109], ["Si", 0.4859, 0.3097, 0.8899], ["O", 0.3431, 0.5972, 0.8023], ["Si", 0.7886, 0.5522, 0.8733], ["O", 0.8055, 0.7176, 0.8698], ["Si", 0.0896, 0.9419, 0.9408], ["N", 0.8836, 0.1324, 0.7687], ["O", 0.7452, 0.4755, 0.8417], ["Si", 0.1871, 0.8701, 0.6839], ["N", 0.1975, 0.3569, 0.9574], ["O", 0.6612, 0.8594, 0.6453], ["O", 0.6537, 0.9797, 0.6939], ["O", 0.1105, 0.1292, 0.8008], ["Si", 0.9753, 0.5709, 0.7718], ["Si", 0.2317, 0.6523, 0.8124], ["O", 0.1721, 0.1011, 0.9242], ["O", 0.1855, 0.8547, 0.6477], ["Ti", 0.2741, 0.1599, 0.7225], ["Ti", 0.0543, 0.4895, 0.8786], ["O", 0.8293, 0.6868, 0.6486], ["O", 0.5505, 0.7648, 0.8538], ["N", 0.3138, 0.6793, 0.96], ["N", 0.4403, 0.2607, 0.7485], ["O", 0.2728, 0.0278, 0.8185], ["O", 0.9346, 0.5628, 0.8857], ["O", 0.1027, 0.1361, 0.7331], ["O", 0.8051, 0.1469, 0.6461], ["O", 0.3448, 0.2048, 0.9657], ["Ti", 0.7157, 0.8101, 0.8316], ["Ti", 0.7541, 0.006, 0.937], ["O", 0.495, 0.6858, 0.6998], ["O", 0.9197, 0.527, 0.7368], ["O", 0.5173, 0.9971, 0.863], ["O", 0.0984, 0.3211, 0.6507], ["Ti", 0.5732, 0.4089, 0.8215], ["Si", 0.3108, 0.4541, 0.7835], ["O", 0.9991, 0.498, 0.648], ["O", 0.459, 0.0301, 0.7702], ["O", 0.6926, 0.255, 0.7425]]}, "structure_after_r2scan": {"lattice_angstrom": [[9.228, 5.328, 0.0], [-9.228, 5.328, 0.0], [0.0, 0.0, 44.817]], "sites_fractional": [["Si", 0.9972, 0.4985, 0.6119], ["Si", 0.1682, 0.8349, 0.6116], ["Si", 0.9936, 0.9926, 0.6132], ["Si", 0.1509, 0.3272, 0.6146], ["Si", 0.331, 0.6651, 0.6112], ["Si", 0.3366, 0.1708, 0.612], ["Si", 0.4994, 0.4977, 0.6113], ["Si", 0.6626, 0.8334, 0.6093], ["Si", 0.4981, 0.9996, 0.6101], ["Si", 0.665, 0.3318, 0.6101], ["Si", 0.8313, 0.6676, 0.6119], ["Si", 0.8276, 0.163, 0.6097], ["C", 0.1644, 0.6659, 0.598], ["C", 0.3326, 0.0019, 0.5977], ["C", 0.1621, 0.1645, 0.6008], ["C", 0.327, 0.4939, 0.5997], ["C", 0.4952, 0.8311, 0.5963], ["C", 0.4995, 0.3339, 0.596], ["C", 0.6643, 0.6665, 0.5976], ["C", 0.833, 0.9987, 0.5967], ["C", 0.6638, 0.1655, 0.5961], ["C", 0.8324, 0.5014, 0.5982], ["C", 0.9996, 0.8319, 0.5978], ["C", 0.9938, 0.3315, 0.5971], ["Si", 0.166, 0.6665, 0.5556], ["Si", 0.3335, 0.0006, 0.5554], ["Si", 0.1656, 0.1664, 0.5566], ["Si", 0.3316, 0.498, 0.5562], ["Si", 0.4987, 0.8327, 0.5548], ["Si", 0.4998, 0.3333, 0.5549], ["Si", 0.6663, 0.6665, 0.5553], ["Si", 0.834, 0.9999, 0.555], ["Si", 0.6661, 0.1666, 0.5547], ["Si", 0.8335, 0.5006, 0.5556], ["Si", 1.0, 0.8331, 0.5556], ["Si", 0.999, 0.333, 0.5553], ["C", 0.1667, 0.5, 0.5414], ["C", 0.3333, 0.8333, 0.5414], ["C", 0.1667, 1.0, 0.5414], ["C", 0.3333, 0.3333, 0.5414], ["C", 0.5, 0.6667, 0.5414], ["C", 0.5, 0.1667, 0.5414], ["C", 0.6667, 0.5, 0.5414], ["C", 0.8333, 0.8333, 0.5414], ["C", 0.6667, 1.0, 0.5414], ["C", 0.8333, 0.3333, 0.5414], ["C", 0.0, 0.6667, 0.5414], ["C", 0.0, 0.1667, 0.5414], ["Si", 0.1667, 0.5, 0.4991], ["Si", 0.3333, 0.8333, 0.4991], ["Si", 0.1667, 1.0, 0.4991], ["Si", 0.3333, 0.3333, 0.4991], ["Si", 0.5, 0.6667, 0.4991], ["Si", 0.5, 0.1667, 0.4991], ["Si", 0.6667, 0.5, 0.4991], ["Si", 0.8333, 0.8333, 0.4991], ["Si", 0.6667, 1.0, 0.4991], ["Si", 0.8333, 0.3333, 0.4991], ["Si", 0.0, 0.6667, 0.4991], ["Si", 0.0, 0.1667, 0.4991], ["C", 0.1667, 0.6667, 0.485], ["C", 0.3333, 0.0, 0.485], ["C", 0.1667, 0.1667, 0.485], ["C", 0.3333, 0.5, 0.485], ["C", 0.5, 0.8333, 0.485], ["C", 0.5, 0.3333, 0.485], ["C", 0.6667, 0.6667, 0.485], ["C", 0.8333, 0.0, 0.485], ["C", 0.6667, 0.1667, 0.485], ["C", 0.8333, 0.5, 0.485], ["C", 0.0, 0.8333, 0.485], ["C", 0.0, 0.3333, 0.485], ["Si", 0.1667, 0.6667, 0.4429], ["Si", 0.3333, 0.0, 0.4429], ["Si", 0.1667, 0.1667, 0.4429], ["Si", 0.3333, 0.5, 0.4429], ["Si", 0.5, 0.8333, 0.4429], ["Si", 0.5, 0.3333, 0.4429], ["Si", 0.6667, 0.6667, 0.4429], ["Si", 0.8333, 0.0, 0.4429], ["Si", 0.6667, 0.1667, 0.4429], ["Si", 0.8333, 0.5, 0.4429], ["Si", 0.0, 0.8333, 0.4429], ["Si", 0.0, 0.3333, 0.4429], ["C", 1.0, 0.5, 0.429], ["C", 0.1667, 0.8333, 0.429], ["C", 0.0, 0.0, 0.429], ["C", 0.1667, 0.3333, 0.429], ["C", 0.3333, 0.6667, 0.429], ["C", 0.3333, 0.1667, 0.429], ["C", 0.5, 0.5, 0.429], ["C", 0.6667, 0.8333, 0.429], ["C", 0.5, 1.0, 0.429], ["C", 0.6667, 0.3333, 0.429], ["C", 0.8333, 0.6667, 0.429], ["C", 0.8333, 0.1667, 0.429], ["Si", 1.0, 0.5, 0.3867], ["Si", 0.1667, 0.8333, 0.3867], ["Si", 0.0, 0.0, 0.3867], ["Si", 0.1667, 0.3333, 0.3867], ["Si", 0.3333, 0.6667, 0.3867], ["Si", 0.3333, 0.1667, 0.3867], ["Si", 0.5, 0.5, 0.3867], ["Si", 0.6667, 0.8333, 0.3867], ["Si", 0.5, 1.0, 0.3867], ["Si", 0.6667, 0.3333, 0.3867], ["Si", 0.8333, 0.6667, 0.3867], ["Si", 0.8333, 0.1667, 0.3867], ["C", 0.1667, 0.6667, 0.3727], ["C", 0.3333, 0.0, 0.3727], ["C", 0.1667, 0.1667, 0.3727], ["C", 0.3333, 0.5, 0.3727], ["C", 0.5, 0.8333, 0.3727], ["C", 0.5, 0.3333, 0.3727], ["C", 0.6667, 0.6667, 0.3727], ["C", 0.8333, 0.0, 0.3727], ["C", 0.6667, 0.1667, 0.3727], ["C", 0.8333, 0.5, 0.3727], ["C", 0.0, 0.8333, 0.3727], ["C", 0.0, 0.3333, 0.3727], ["H", 0.1667, 0.6667, 0.3488], ["H", 0.3333, 0.0, 0.3488], ["H", 0.1667, 0.1667, 0.3488], ["H", 0.3333, 0.5, 0.3488], ["H", 0.5, 0.8333, 0.3488], ["H", 0.5, 0.3333, 0.3488], ["H", 0.6667, 0.6667, 0.3488], ["H", 0.8333, 0.0, 0.3488], ["H", 0.6667, 0.1667, 0.3488], ["H", 0.8333, 0.5, 0.3488], ["H", 0.0, 0.8333, 0.3488], ["H", 0.0, 0.3333, 0.3488], ["Si", 0.0066, 0.4983, 0.999], ["Si", 0.1675, 0.8379, 0.9997], ["Si", 0.9984, 0.9944, 0.001], ["Si", 0.1727, 0.3324, 0.9981], ["Si", 0.3346, 0.6699, 0.9996], ["Si", 0.3388, 0.1727, 0.0019], ["Si", 0.5043, 0.5036, 0.0015], ["Si", 0.669, 0.8359, 0.0006], ["Si", 0.4977, 0.9977, 0.0004], ["Si", 0.6685, 0.3376, 0.9983], ["Si", 0.8349, 0.664, 0.0012], ["Si", 0.8378, 0.1655, 0.999], ["C", 0.1679, 0.6697, 0.0137], ["C", 0.3349, 0.0032, 0.0145], ["C", 0.1664, 0.1651, 0.0135], ["C", 0.3346, 0.5017, 0.0133], ["C", 0.5014, 0.8333, 0.0143], ["C", 0.5046, 0.3371, 0.0152], ["C", 0.6702, 0.6699, 0.0146], ["C", 0.8356, 0.0004, 0.0144], ["C", 0.6684, 0.1674, 0.0114], ["C", 0.8386, 0.4981, 0.0134], ["C", 0.0008, 0.8314, 0.0146], ["C", 0.0043, 0.3315, 0.0131], ["Si", 0.1664, 0.6673, 0.0559], ["Si", 0.3334, 0.0004, 0.0563], ["Si", 0.166, 0.1668, 0.056], ["Si", 0.3331, 0.5003, 0.0559], ["Si", 0.4999, 0.8327, 0.0562], ["Si", 0.5013, 0.3341, 0.0566], ["Si", 0.6672, 0.6675, 0.0564], ["Si", 0.8337, 0.0001, 0.0563], ["Si", 0.6669, 0.1671, 0.0552], ["Si", 0.8345, 0.4992, 0.0558], ["Si", 0.0003, 0.8326, 0.0565], ["Si", 0.0009, 0.3326, 0.0556], ["C", 0.1667, 0.5, 0.0701], ["C", 0.3333, 0.8333, 0.0701], ["C", 0.1667, 1.0, 0.0701], ["C", 0.3333, 0.3333, 0.0701], ["C", 0.5, 0.6667, 0.0701], ["C", 0.5, 0.1667, 0.0701], ["C", 0.6667, 0.5, 0.0701], ["C", 0.8333, 0.8333, 0.0701], ["C", 0.6667, 1.0, 0.0701], ["C", 0.8333, 0.3333, 0.0701], ["C", 0.0, 0.6667, 0.0701], ["C", 0.0, 0.1667, 0.0701], ["Si", 0.1667, 0.5, 0.1124], ["Si", 0.3333, 0.8333, 0.1124], ["Si", 0.1667, 1.0, 0.1124], ["Si", 0.3333, 0.3333, 0.1124], ["Si", 0.5, 0.6667, 0.1124], ["Si", 0.5, 0.1667, 0.1124], ["Si", 0.6667, 0.5, 0.1124], ["Si", 0.8333, 0.8333, 0.1124], ["Si", 0.6667, 1.0, 0.1124], ["Si", 0.8333, 0.3333, 0.1124], ["Si", 0.0, 0.6667, 0.1124], ["Si", 0.0, 0.1667, 0.1124], ["C", 0.1667, 0.6667, 0.1264], ["C", 0.3333, 0.0, 0.1264], ["C", 0.1667, 0.1667, 0.1264], ["C", 0.3333, 0.5, 0.1264], ["C", 0.5, 0.8333, 0.1264], ["C", 0.5, 0.3333, 0.1264], ["C", 0.6667, 0.6667, 0.1264], ["C", 0.8333, 0.0, 0.1264], ["C", 0.6667, 0.1667, 0.1264], ["C", 0.8333, 0.5, 0.1264], ["C", 0.0, 0.8333, 0.1264], ["C", 0.0, 0.3333, 0.1264], ["Si", 0.1667, 0.6667, 0.1686], ["Si", 0.3333, 0.0, 0.1686], ["Si", 0.1667, 0.1667, 0.1686], ["Si", 0.3333, 0.5, 0.1686], ["Si", 0.5, 0.8333, 0.1686], ["Si", 0.5, 0.3333, 0.1686], ["Si", 0.6667, 0.6667, 0.1686], ["Si", 0.8333, 0.0, 0.1686], ["Si", 0.6667, 0.1667, 0.1686], ["Si", 0.8333, 0.5, 0.1686], ["Si", 0.0, 0.8333, 0.1686], ["Si", 0.0, 0.3333, 0.1686], ["C", 1.0, 0.5, 0.1825], ["C", 0.1667, 0.8333, 0.1825], ["C", 0.0, 0.0, 0.1825], ["C", 0.1667, 0.3333, 0.1825], ["C", 0.3333, 0.6667, 0.1825], ["C", 0.3333, 0.1667, 0.1825], ["C", 0.5, 0.5, 0.1825], ["C", 0.6667, 0.8333, 0.1825], ["C", 0.5, 1.0, 0.1825], ["C", 0.6667, 0.3333, 0.1825], ["C", 0.8333, 0.6667, 0.1825], ["C", 0.8333, 0.1667, 0.1825], ["Si", 1.0, 0.5, 0.2247], ["Si", 0.1667, 0.8333, 0.2247], ["Si", 0.0, 0.0, 0.2247], ["Si", 0.1667, 0.3333, 0.2247], ["Si", 0.3333, 0.6667, 0.2247], ["Si", 0.3333, 0.1667, 0.2247], ["Si", 0.5, 0.5, 0.2247], ["Si", 0.6667, 0.8333, 0.2247], ["Si", 0.5, 1.0, 0.2247], ["Si", 0.6667, 0.3333, 0.2247], ["Si", 0.8333, 0.6667, 0.2247], ["Si", 0.8333, 0.1667, 0.2247], ["C", 0.1667, 0.6667, 0.2388], ["C", 0.3333, 0.0, 0.2388], ["C", 0.1667, 0.1667, 0.2388], ["C", 0.3333, 0.5, 0.2388], ["C", 0.5, 0.8333, 0.2388], ["C", 0.5, 0.3333, 0.2388], ["C", 0.6667, 0.6667, 0.2388], ["C", 0.8333, 0.0, 0.2388], ["C", 0.6667, 0.1667, 0.2388], ["C", 0.8333, 0.5, 0.2388], ["C", 0.0, 0.8333, 0.2388], ["C", 0.0, 0.3333, 0.2388], ["H", 0.1667, 0.6667, 0.2627], ["H", 0.3333, 0.0, 0.2627], ["H", 0.1667, 0.1667, 0.2627], ["H", 0.3333, 0.5, 0.2627], ["H", 0.5, 0.8333, 0.2627], ["H", 0.5, 0.3333, 0.2627], ["H", 0.6667, 0.6667, 0.2627], ["H", 0.8333, 0.0, 0.2627], ["H", 0.6667, 0.1667, 0.2627], ["H", 0.8333, 0.5, 0.2627], ["H", 0.0, 0.8333, 0.2627], ["H", 0.0, 0.3333, 0.2627], ["N", 0.8227, 0.8264, 0.7877], ["O", 0.1454, 0.5226, 0.844], ["O", 0.2886, 0.0214, 0.6969], ["O", 0.6435, 0.0223, 0.9158], ["O", 0.6659, 0.3627, 0.9624], ["O", 0.1492, 0.1482, 0.8622], ["Ti", 0.9711, 0.1228, 0.862], ["O", 0.6317, 0.905, 0.8148], ["O", 0.6606, 0.3293, 0.6464], ["O", 0.8869, 0.6028, 0.7897], ["O", 0.4002, 0.3367, 0.9147], ["O", 0.9604, 0.2101, 0.8286], ["Si", 0.5021, 0.0038, 0.8987], ["O", 0.2491, 0.7652, 0.6985], ["O", 0.6872, 0.5697, 0.7523], ["Si", 0.7662, 0.6465, 0.7827], ["Ti", 0.5226, 0.424, 0.7342], ["O", 0.9256, 0.3728, 0.7901], ["Si", 0.1826, 0.5024, 0.947], ["Si", 0.7919, 0.3599, 0.72], ["O", 0.5183, 0.0001, 0.6467], ["O", 0.1599, 0.4723, 0.695], ["O", 0.7009, 0.6826, 0.9192], ["Ti", 0.6661, 0.5235, 0.9434], ["O", 0.6446, 0.8436, 0.743], ["Si", 0.646, 0.8258, 0.7077], ["O", 0.3321, 0.6652, 0.6476], ["Ti", 0.7261, 0.933, 0.7773], ["Ti", 0.5225, 0.3451, 0.6676], ["N", 0.4541, 0.2792, 0.855], ["N", 0.179, 0.8571, 0.9601], ["O", 0.3672, 0.1948, 0.648], ["O", 0.8634, 0.9321, 0.8468], ["Si", 0.9786, 0.2549, 0.7933], ["O", 0.8473, 0.1508, 0.9625], ["Si", 0.6611, 0.9988, 0.6592], ["O", 0.0336, 0.4848, 0.9629], ["O", 0.9724, 0.9643, 0.6498], ["Ti", 0.0253, 0.0017, 0.7721], ["N", 0.1538, 0.6521, 0.787], ["O", 0.1467, 0.3421, 0.7827], ["O", 0.1322, 0.8977, 0.7692], ["Si", 0.5457, 0.1704, 0.7639], ["O", 0.9888, 0.9671, 0.9644], ["Si", 0.2756, 0.2515, 0.9405], ["O", 0.0202, 0.8124, 0.6921], ["Ti", 0.2683, 0.1533, 0.8318], ["O", 0.9643, 0.2629, 0.8863], ["Ti", 0.2631, 0.8792, 0.7892], ["O", 0.3509, 0.7843, 0.8265], ["Si", 0.5103, 0.8524, 0.8416], ["O", 0.5961, 0.2565, 0.7959], ["O", 0.3939, 0.3358, 0.7007], ["O", 0.6693, 0.3963, 0.705], ["Ti", 0.315, 0.6457, 0.6872], ["O", 0.8245, 0.6511, 0.965], ["O", 0.5165, 0.49, 0.6478], ["Si", 0.0237, 0.3863, 0.6723], ["O", 0.3976, 0.4654, 0.7547], ["O", 0.5191, 0.513, 0.9651], ["Si", 0.8419, 0.7944, 0.9012], ["O", 0.6601, 0.4317, 0.899], ["O", 0.4882, 0.146, 0.9031], ["O", 0.3756, 0.3287, 0.8056], ["O", 0.7826, 0.8132, 0.6954], ["O", 0.8576, 0.9564, 0.9028], ["Si", 0.8986, 0.8189, 0.6714], ["Si", 0.3248, 0.8348, 0.9481], ["O", 0.8804, 0.3206, 0.6946], ["O", 0.4676, 0.9672, 0.9646], ["O", 0.9941, 0.8203, 0.9148], ["O", 0.3564, 0.8657, 0.9126], ["O", 0.6523, 0.584, 0.812], ["O", 0.6758, 0.8545, 0.9639], ["O", 0.1803, 0.5167, 0.9112], ["Si", 0.4915, 0.2913, 0.8916], ["O", 0.3555, 0.5666, 0.8057], ["Si", 0.7941, 0.5255, 0.8745], ["O", 0.8145, 0.6919, 0.8699], ["Si", 0.0898, 0.9332, 0.941], ["N", 0.8919, 0.1002, 0.7727], ["O", 0.7464, 0.4399, 0.8439], ["Si", 0.1862, 0.8601, 0.6836], ["N", 0.2003, 0.3504, 0.9579], ["O", 0.6605, 0.8555, 0.6454], ["O", 0.6551, 0.9737, 0.6944], ["O", 0.118, 0.0972, 0.8033], ["Si", 0.9772, 0.5314, 0.7753], ["Si", 0.2384, 0.6159, 0.8151], ["O", 0.1719, 0.0928, 0.9248], ["O", 0.1849, 0.8476, 0.6476], ["Ti", 0.2829, 0.1544, 0.7203], ["Ti", 0.0547, 0.4549, 0.8802], ["O", 0.8318, 0.6812, 0.6485], ["O", 0.5578, 0.7424, 0.8564], ["N", 0.3142, 0.6733, 0.9605], ["N", 0.4405, 0.2314, 0.7477], ["O", 0.2775, 0.9934, 0.8219], ["O", 0.9374, 0.5325, 0.8873], ["O", 0.1121, 0.1018, 0.7369], ["O", 0.8046, 0.1419, 0.6464], ["O", 0.3455, 0.1974, 0.9661], ["Ti", 0.7173, 0.7757, 0.8332], ["Ti", 0.7698, 0.9971, 0.9371], ["O", 0.4932, 0.6816, 0.7002], ["O", 0.9196, 0.4911, 0.7403], ["O", 0.5231, 0.9763, 0.8639], ["O", 0.099, 0.3119, 0.6503], ["Ti", 0.5769, 0.3736, 0.8226], ["Si", 0.3192, 0.4228, 0.7866], ["O", 0.9999, 0.4897, 0.6485], ["O", 0.4477, 0.9964, 0.7707], ["O", 0.6896, 0.2213, 0.7426]]}, "definitions": "The barrier for holes is the channel's valence edge less the insulator's, and that for electrons is the insulator's conduction edge less the channel's. By our own rule, the glass's valence edge passes over one filled level for every 20 anions, which in oxides usually puts it 0.2 to 0.7 eV under the highest, and with nitrogen can put it further. Its conduction edge passes over up to as many empty levels that are spread over fewer than ten atoms.", "run_times": ["r²SCAN and HSE06 on the channel's crystal (8 atoms): 8 s on 16 vCPUs (Intel Xeon).", "melt, quench and vibrations of the glass with PET-MAD, 6 runs (116 atoms): 1,697 to 2,317 s each on 4 vCPUs (AMD EPYC, Intel Xeon).", "r²SCAN relaxation of the glass in the DFT code, 6 runs (116 atoms): 208 to 825 s each on 16 vCPUs (AMD EPYC, Intel Xeon).", "levels of the glass in the DFT code, once with HSE06 and twice with dielectric-dependent PBE0, 6 runs (116 atoms): 332 to 835 s each on 16 vCPUs (AMD EPYC, Intel Xeon).", "melt and quench of the insulator on the channel with PET-MAD, 10 runs (281 atoms): 696 to 1,962 s each on 16 vCPUs (AMD EPYC, Intel Xeon).", "r²SCAN relaxation of the stack in the DFT code, 10 runs (377 atoms): 299 to 570 s each on 16 vCPUs (Intel Xeon)."]}